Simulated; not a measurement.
{"formula": "Ba2DyNbO6", "space_group": "Fm-3m", "property": "Seebeck coefficient against doping and temperature", "of": {"carriers": "holes"}, "method": {"name": "Boltzmann equation at a constant relaxation time, on HSE06's bands without spin–orbit coupling, as our own script fitted them to its levels and r²SCAN's", "program": "Our DFT code and BoltzTraP2 26.3.1", "known_error": "In our only tests with gaps over 1 eV in r²SCAN, on three oxides and TiCoSb, whose gaps reach 2.2 eV, it fell short of all 14 measured coefficients, typically by a third. Those tests were with spin–orbit coupling."}, "notes": ["BoltzTraP2 interpolated the bands from 125 k-points that symmetry leaves distinct, and misses further points near the edges by about 1 meV.", "Each mass is that of one parabolic band with as many holes and the same conductivity or Seebeck coefficient.", "While one sign of carrier conducts, the coefficient depends on how the relaxation time changes with energy, and not on its length. The second set of values has scattering in proportion to the density of states, which in doped crystals missed measurements by more, nearly always falling short, and sometimes had the wrong sign.", "Doping only moves the Fermi level in the static crystal's bands, which is crude at 10²¹ per cm³. Phonon drag and polarons are left out, and whether the crystal can be so doped or so heated isn't calculated.", "The remaining notes are on the crystal's structure and ground state.", "Dy is calculated as trivalent, with its 4f electrons held in the core, so their moment and levels are left out. Its PAW file is pslibrary's, regenerated with an added f projector that was set by agreement with VASP.", "The gap in r²SCAN is usually too narrow, but the 4f levels that are left out, above all Pr's and Tb's, can really lie inside a wide gap, and make the real one narrower still."], "caution": "Some of these results are doubtful; see the notes after them.", "values": {"net_doping_per_cm3": [1e+18, 1e+19, 1e+20, 1e+21], "seebeck_coefficient_microvolt_per_K": {"300 K": [745, 546, 350, 163], "600 K": [816, 618, 420, 223], "900 K": [852, 654, 456, 258]}, "seebeck_coefficient_with_scattering_by_density_of_states_microvolt_per_K": {"300 K": [694, 497, 303, 140], "600 K": [792, 594, 397, 206], "900 K": [830, 632, 434, 237]}, "conductivity_over_relaxation_time_1e18_per_ohm_m_s": {"300 K": [0.013, 0.13, 1.3, 13], "600 K": [0.013, 0.13, 1.3, 13], "900 K": [0.012, 0.12, 1.2, 12]}, "fermi_level_below_the_valence_band_top_eV": {"300 K": [-0.16, -0.1, -0.04, 0.04], "600 K": [-0.37, -0.25, -0.13, 0.0], "900 K": [-0.6, -0.42, -0.24, -0.05]}, "conductivity_mass_in_electron_masses": {"300 K": [2.1, 2.1, 2.1, 2.1], "600 K": [2.2, 2.2, 2.2, 2.2], "900 K": [2.3, 2.3, 2.4, 2.4]}, "seebeck_mass_in_electron_masses": {"300 K": [7.0, 7.0, 7.0, 6.9], "600 K": [6.1, 6.1, 6.1, 5.9], "900 K": [5.4, 5.4, 5.4, 5.2]}, "highest_power_factor_over_relaxation_time_1e10_W_per_m_K2_s": {"300 K": 35, "600 K": 63, "900 K": 79}, "doping_at_that_power_factor_per_cm3": {"300 K": 1e+21, "600 K": 1e+21, "900 K": 1e+21}, "seebeck_coefficient_at_that_power_factor_microvolt_per_K": {"300 K": 163, "600 K": 223, "900 K": 258}, "gap_of_these_bands_eV": 4.49}, "structure": {"cell": {"a": 8.461}, "sites": [["Ba", "8c", 0.25, 0.25, 0.25], ["Dy", "4a", 0, 0, 0], ["Nb", "4b", 0.5, 0.5, 0.5], ["O", "24e", 0.2642, 0, 0]], "relaxed_in": "r²SCAN", "starting_structure": "a calculated one from the Materials Project"}, "ground_state": {"method": "r²SCAN", "program": "our DFT code", "energy_above_hull_meV_per_atom": 0, "magnetic_order_without_4f_moments": "none"}, "notes_on_the_results": {"notes": ["The bands are r²SCAN's, corrected by a fit to HSE06's own levels at 56 k-points. Near the edges the fit misses a point that is left out of it by about 1 meV, on average.", "The bands have a gap of 4.49 eV, against a gap of 3.53 eV in r²SCAN. The 4f electrons of Dy are held in the core. That leaves out their moments, which would scatter the carriers, and their levels, which may lie in the gap and trap them.", "Within 0.3 eV of their top, the valence bands have maxima at Γ (one valley, shared by 3 bands) and at Γ (one valley, shared by 3 bands, 0.27 eV lower).", "These bands leave out spin–orbit coupling, which our DFT code can't give with the PAW files that we made to hold 4f in the core. It would change the coefficient wherever it splits or moves a band's edge, and may well split the holes', which several bands share. In VASP's r²SCAN, the bands have a gap of 3.48 eV with it, and a gap of 3.52 eV without.", "The highest power factor is sought among the dopings of 10¹⁷ to 10²¹ per cm³ that give the coefficient the carriers' own sign, and leave the Fermi level within 0.5 eV of the gap. At 300, 600 and 900 K it is still rising at one of those limits."]}, "run_times": {"this_property": ["Our DFT code, r²SCAN single point with band energies, 5 runs (10 atoms, 4×4×4 k-mesh): from 4 s (bands at 20 k-points) to 22 s (bands at 59 k-points) on 4 vCPUs, summing to 46 s.", "Gaussian-process model of a hybrid's correction to the bands, 3 runs: 2 s each on 4 vCPUs (AMD EPYC), summing to 6 s.", "Our DFT code, HSE06 single point with band energies, 2 runs (10 atoms, 4×4×4 k-mesh, light settings): 2.6 min (bands at 20 k-points) and 2.8 min (bands at 28 k-points) on 16 vCPUs (Intel Xeon).", "BoltzTraP2, band interpolation and Boltzmann transport (10 atoms, 12 bands, 125 irreducible k-points): 9 s on 4 vCPUs (AMD EPYC).", "BoltzTraP2, band interpolation and search for valleys (10 atoms, 12 bands, 125 irreducible k-points): 4 s on 4 vCPUs (AMD EPYC).", "Together these used 90 vCPU-minutes."]}}